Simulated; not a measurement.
{"material": "amorphous Al₄₉Si₃₈B₁₃ oxide", "family": "silicate glasses and oxynitrides", "design": {"base": "Al", "second": "Si", "second_percent": 38, "third": "B", "third_percent": 13, "fourth": null, "fourth_percent": 0, "nitrogen": 0}, "nominal_atomic_percent": {"Al": 18.22, "B": 4.83, "O": 62.83, "Si": 14.13}, "method": "The learned potential PET-MAD-S 1.6 cooled 6 melts of about 100 atoms (starting temperature 4000 to 4500 K) at 110 to 120 K/ps, with its pressure corrected to DFT's, to 45% of their starting temperature, and then to 300 K in a few ps. r²SCAN+rVV10 then relaxed each glass's atoms and volume at 0 K. Springs kept the hot anions from pairing. So fast a quench leaves more disorder than a real glass has, and the composition may really crystallise or unmix. VASP then calculated the cells in r²SCAN+rVV10 at one k-point, without spin. A cell counts as relaxed if no force is over 0.15 eV/Å. A learned potential proposes how the ions follow a strain or a field, and directions in which it slides are pinned. That can leave one cell's modulus a fifth too high. The moduli are Voigt's averages, an upper bound. Neighbours are counted within 1.32 times the cation's usual distance to its three nearest anions, and their means are over the cations. The mean bond length averages each kind of bond's median. The formation energy is from the elements' crystals and molecules, whose runs had their own cutoff and k-meshes, with no correction. The electrons' responses are plain r²SCAN's. The spectrum is of independent electrons on a finer mesh, with the empty bands raised by HSE06's shift. Tauc's line is fitted where α is 30,000 to 200,000 per cm, and no gap is given where it ends well below the cells' lowest transitions. The index is at 633 nm, from ε∞ in a finite field, with that spectrum's dispersion.", "check_against_measurements": {"summary": "Against measurements on dense films and bulk glasses of oxides and oxynitrides, this method's mean error, and its root-mean-square error in a change, were: density 1% low and 5% (45 cases); Young's modulus 18% low and 21% (29 cases); index 1% high and 3% (34 cases); dielectric constant κ 3% low and 37% (76 cases); Tauc gap 13% low and 23% (31 cases, and 1 with no value). Over amorphous materials of all sorts, they were 1% high and 2% for 50 bond lengths, and 1% high and 13% for 53 coordination numbers. No formation energy or thermal conductivity was compared.", "properties": {"density": {"bar": "met", "least_change_taken_as_resolved": "12%"}, "Young's modulus": {"bar": "missed, with an error in a change of 21% (23% among films), against a bar of 11% and 64% for predicting no change", "least_change_taken_as_resolved": "26%"}, "refractive index": {"bar": "missed, with an error in a change of 4.1% among films, against a bar of 3.5% and 19% for predicting no change", "least_change_taken_as_resolved": "7%"}, "dielectric constant κ": {"bar": "missed, with an error in a change of 37% (45% among films), against a bar of 15% and 90% for predicting no change", "least_change_taken_as_resolved": "57%"}, "Tauc gap": {"bar": "missed, with an error in a change of 23%, against a bar of 9% and 39% for predicting no change", "least_change_taken_as_resolved": "26%"}, "mean bond length": {"bar": "missed, with an error in a change of 2.7% among films, against a bar of 2% and 22% for predicting no change", "least_change_taken_as_resolved": "4%"}, "mean coordination number": {"bar": "missed, with an error in a change of 13% (15% among films), against a bar of 10% and 69% for predicting no change", "least_change_taken_as_resolved": "17%"}}}, "density_g_per_cm3": {"mean": 2.602, "standard_error": 0.056, "cells": 6}, "youngs_modulus_gpa": {"mean": 86.964, "standard_error": 6.797, "cells": 6}, "refractive_index": {"mean": 1.568, "standard_error": 0.016, "cells": 4}, "static_dielectric_constant": {"mean": 5.701, "standard_error": 0.385, "cells": 4}, "tauc_gap_ev": {"mean": 6.433, "standard_error": 0.092, "cells": 4}, "mean_coordination": {"mean": 4.068, "standard_error": 0.05, "cells": 6}, "mean_bond_length_angstrom": {"mean": 1.69, "standard_error": 0.006, "cells": 6}, "formation_energy_ev_per_atom": {"mean": -2.987, "standard_error": 0.007, "cells": 6}, "reuss_lower_bound_on_youngs_modulus_gpa": 74.293, "neighbours": {"Al": {"O": {"number": 4.394, "median_distance_angstrom": 1.798}}, "B": {"O": {"number": 3.034, "median_distance_angstrom": 1.371}}, "O": {"Al": {"number": 1.277, "median_distance_angstrom": 1.798}, "B": {"number": 0.235, "median_distance_angstrom": 1.371}, "Si": {"number": 0.896, "median_distance_angstrom": 1.618}}, "Si": {"O": {"number": 4.0, "median_distance_angstrom": 1.618}}}, "spectrum": {"note": "Near and below the gap it includes the defect states that so fast a quench leaves.", "photon_energy_ev": [5.4, 5.9, 6.4, 6.9, 7.4, 7.9, 8.4, 8.9, 9.4], "epsilon_2": [0.0, 0.004, 0.022, 0.068, 0.163, 0.283, 0.477, 0.7, 0.99]}, "notes_on_the_results": {"remarks": ["HSE06's highest filled and lowest empty levels at Γ, which may be a defect's, lie 6.07, 6.19, 5.83, 5.82 eV apart in the cells. It puts the six levels on each side of the gap 1.17 eV further apart, on average, than r²SCAN does.", "Tauc's line is fitted to the cells' mean r²SCAN spectrum of independent electrons, raised by that much, where α is 30,000 to 200,000 cm⁻¹. α first reaches 10,000 cm⁻¹ at 6.75 eV and 100,000 cm⁻¹ at 8.30 eV.", "The cells' own indices are 1.610, 1.560, 1.567, 1.533, and those cells' mean density is 2.620 g/cm³."]}, "run_times": ["melt and quench on the learned potential PET-MAD-S 1.6 (with VASP's single points, to correct its pressure), 6 runs (97 to 102 atoms): 4,833 to 13,224 s each on 4 vCPUs (AMD EPYC).", "r²SCAN+rVV10 relaxation in VASP, 6 runs (97 to 102 atoms): 155 to 646 s each on 16 vCPUs (AMD EPYC, Intel Xeon).", "r²SCAN response to a field in VASP, 4 runs (97 to 102 atoms): 628 to 1,038 s each on 16 vCPUs (AMD EPYC, Intel Xeon).", "r²SCAN+rVV10 force constants in VASP, 4 runs (97 to 102 atoms): 348 to 468 s each on 16 vCPUs (AMD EPYC, Intel Xeon).", "r²SCAN+rVV10 elastic constants in VASP, 6 runs (97 to 102 atoms): 495 to 931 s each on 16 vCPUs (AMD EPYC, Intel Xeon).", "HSE06 levels in VASP, 4 runs (97 to 102 atoms): 88 to 192 s each on 16 vCPUs (AMD EPYC, Intel Xeon).", "r²SCAN optical spectrum in VASP, 4 runs (97 to 102 atoms): 390 to 813 s each on 16 vCPUs (AMD EPYC).", "r²SCAN response to a field in VASP (again, by damped steps, as the Born charges had missed their sum rule) (102 atoms): 2,308 s on 16 vCPUs (AMD EPYC)."]}